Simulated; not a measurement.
{"film": "amorphous In–Ga–Zn oxide (In:Ga:Zn = 1:4:1)", "defect": "one added H", "method": "Plane-wave PAW DFT in VASP 6.6.1, with the potentials In_d, Ga_d_GW, Zn, O and H, at 450 eV, in a periodic amorphous cell of about 72 metal atoms, made self-consistent at the one k-point (¼, ¼, ¼). Each run begins with a rough one in PBEsol, which in a charged cell gives a BRMIX warning, as it starts from neutral atoms. Every run is a single point at a structure that r²SCAN relaxed in our DFT code, in a cell that a learned potential had quenched. A defect's structure is a minimum from a search about one site. It needn't be the lowest there, nor its charge the stable one. The cell has one defect for about 100 O, and a uniform background cancels any charge. Its O are matched to the perfect film's by the least movement, which also names any vacant site, and a distance from the defect is from the nearest of that site and its H. r²SCAN and LAK are meta-GGAs, and HSE06 is a screened hybrid. A shift is a core electron's binding energy, as XPS sees it, less its element's mean in the perfect cell. An initial-state shift has no hole, and is that of the depth of r²SCAN's 1s level, for the metals too. A shift with the hole comes from the cost in total energy of taking an electron from one atom's O 1s, In 3d, Ga 2p or Zn 2p shell and out of the cell, while the valence electrons relax, without spin, and the atoms and the other core electrons are held. That cost less the 1s level's depth is set against its mean over eight O, or two atoms of that metal, drawn at random from the perfect cell, and the difference is added to the initial-state shift. A defect's cell is aligned with the perfect one on the levels of the half of the atoms that lie furthest from the defect. The atoms described are any hydroxyl's O, the nearest metal to any H on metal and, where electrons are trapped, the nearby metal or pair of metals whose spheres gain most s electrons in r²SCAN. Beside an H, those must also match the metals that hold the electrons in our DFT code. If that leaves no O or no metal, the most changed one is added, which is that within 4 Å whose 1s level the defect moves most, up or down. In, Ga and Zn count as bonded to O within 2.65, 2.35 and 2.5 Å, and to H within 2.45, 2.2 and 2.25, and H to O within 1.3.", "film's_making": "The film is modelled by 8 cubic, periodic and stoichiometric cells of 174 atoms, with no surface and no hydrogen of their own. A learned potential cooled each from a melt, at 10 K/ps from 1,900 to 700 K, at no pressure. r²SCAN relaxed the cells to zero pressure, though a cube keeps a shear stress of about 1 GPa, and aged them: it put a vacancy (neutral, and +2) or a proton at each O, or a hydride beside each metal atom, relaxed, undid that and relaxed again, and kept any form that was over 0.04 eV lower with no O–O or metal–metal bond. A wider search can still find lower ones. A sputtered or ALD film isn't made so, and its structure may differ.", "known_errors": "An initial-state shift can have the wrong sign beside a defect: in our first 450 or so defects, r²SCAN's hole added 0.4 to 1.0 eV at a hydroxyl, and took 0.3 to 1.0 eV from a metal with trapped electrons, 0.2 ± 0.1 from a hydride's metal and 0.1 ± 0.2 from an O beside a vacancy. Beside a charged defect that was alone, with no free carriers, the shifts would be roughly 0.2 eV higher for each positive charge and lower for each negative one, which can be 100% of them, and that isn't added. The few drawn atoms leave the zero of the shifts with a hole unsure by about 0.04 eV, or 8% of a shift of 0.5 eV. In five defects' cells, a cutoff of 600 eV or four k-points moved r²SCAN's shifts by at most 0.01 eV, or 2% of their mean size. Between gases, such shifts were within about 5% of those of PySCF with all electrons, though each metal had only two or three gases. No larger cell was tried, and no second code has repeated a film.", "lab_check": "Against hydroxyls' measured O 1s shifts in eight crystalline hydroxides and oxyhydroxides, r²SCAN's were 14% (0.16 eV) off on average, mostly too small, which passes our bar of 25%. LAK's and HSE06's were 12% off. In amorphous InGaZnO₄, ZnGa₂O₄ and ZnAl₂O₄, seven separations of O 1s from a metal's line, less the same in that metal's own oxide, were 92% (0.23 eV) off in r²SCAN, which misses that bar, though the sources themselves scatter by 0.1 to 0.3 eV. The shifts of metal–metal bonds in GaSe and InSe had the right sign and were 33% too small, but are too few for a test. No shift at a vacancy or a hydride was checked.", "series": "XPS shifts: added H atoms in amorphous In–Ga–Zn oxide (In:Ga:Zn = 1:4:1)", "cell": {"name": "cell 2, site 131", "atoms_with_no_defect": "In12 Ga48 Zn12 O102", "side_Å": 12.82, "film's_density_g/cm³": 5.53}, "charge": "+1", "hydrogen_is": "a hydroxyl", "atoms_within_4_Å_of_the_defect_or_described_below,_by_their_numbers_in_this_cell,_xyz_in_Å": "H 174: 0.00 0.00 0.00; O 131: 0.48 0.10 0.89; O 85: -0.96 -0.35 -1.17; In 0: 0.02 -1.85 1.55; Ga 29: 0.19 1.71 1.75; Ga 21: -1.21 1.43 -1.75; O 107: 2.22 0.66 -1.28; O 77: 1.35 -2.31 -0.07; Ga 17: 2.44 -1.10 -0.90; Ga 48: -2.49 -1.57 -0.69; O 81: -1.67 -2.49 0.67; O 149: -2.13 2.31 -0.45; O 73: 1.18 2.89 0.79; O 120: -1.61 2.01 2.01; O 162: 0.27 2.43 -2.34; Ga 50: -0.99 -1.05 -3.12; Zn 69: 2.65 2.20 -0.20; Ga 42: 1.53 1.20 -2.89; O 172: -1.02 -0.81 3.23; Ga 37: -3.11 1.25 1.11; O 159: 0.72 -0.30 -3.49; O 95: -3.61 -0.20 0.05; O 90: -1.97 0.74 -3.26; O 142: 0.89 1.54 3.45", "atoms": [{"line": "O 1s of atom 131", "is": "a hydroxyl's O", "neighbours_(and_how_many_O_each_metal_has)": "Ga at 1.85 Å (4 O), In at 2.11 Å (5 O); H at 1.020 Å", "from_the_defect_Å": 1.02, "in_the_perfect_film": "Ga at 1.80 Å (4 O), In at 2.03 Å (5 O)", "moved_from_there_Å": 0.64, "initial-state_shift_in_r²SCAN_eV": 0.66, "of_which_the_change_from_the_perfect_film_eV": 1.42, "shift_with_the_hole_eV": {"r²SCAN": 1.17, "LAK": 1.27, "HSE06": 1.19}}, {"line": "In 3d of atom 0", "is": "the most changed metal within 4 Å", "neighbours": "O at 2.01, 2.11, 2.11, 2.14 and 2.24 Å; nearest metal Zn at 3.17 Å", "from_the_defect_Å": 2.41, "in_the_perfect_film": "O at 2.03, 2.03, 2.12, 2.20 and 2.27 Å; nearest metal Zn at 3.23 Å", "moved_from_there_Å": 0.18, "initial-state_shift_in_r²SCAN_eV": 0.21, "of_which_the_change_from_the_perfect_film_eV": 0.52, "shift_with_the_hole_eV": {"r²SCAN": 0.25, "LAK": 0.26, "HSE06": 0.3}}], "other_atoms_within_4_Å": {"columns": "the atom (and its neighbours), its distance from the defect in Å, its initial-state shift in r²SCAN, and the change in that from the perfect film, in eV", "rows": ["O 85 (Ga3) 1.55 -0.21 0.32", "Ga 29 (4 O) 2.45 0.14 0.41", "Ga 21 (4 O) 2.57 0.06 0.10", "O 107 (Ga2Zn) 2.64 -0.09 0.23", "O 77 (InGa2) 2.68 0.15 0.35", "Ga 17 (4 O) 2.82 -0.29 0.10", "Ga 48 (5 O) 3.03 -0.21 0.13", "O 81 (In2Ga) 3.07 -0.41 0.12", "O 149 (Ga3) 3.17 0.44 0.02", "O 73 (Ga2Zn) 3.22 0.23 0.18", "O 120 (Ga2Zn) 3.26 0.36 0.16", "O 162 (InGa2) 3.39 0.33 0.05", "Ga 50 (6 O) 3.44 -0.46 0.12", "Zn 69 (4 O) 3.45 -0.18 0.13", "Ga 42 (4 O) 3.48 0.11 0.09", "O 172 (InGa2, was InGa2Zn) 3.48 0.38 0.10", "Ga 37 (5 O) 3.53 0.25 0.06", "O 159 (Ga3) 3.57 -0.49 0.07", "O 95 (Ga3) 3.62 0.25 0.09", "O 90 (Ga3) 3.88 -0.14 0.16", "O 142 (Ga3) 3.88 0.47 0.32"]}, "initial-state_shifts_in_r²SCAN_of_the_cell's_101_O_other_than_a_hydroxyl's": {"mean_change_from_the_perfect_film_of_the_13_within_4_Å_eV": 0.17, "greatest_eV": {"here": 1.35, "at_the_same_sites_in_the_perfect_film": 1.29}, "number_over_+0.8_eV": {"here": 2, "at_the_same_sites_in_the_perfect_film": 1}}, "rough_addition_to_the_shifts_beside_the_defect_if_it_were_alone,_with_no_background_or_free_carriers,_as_a_point_charge_in_the_film's_calculated_static_permittivity_eV": 0.22, "mean_seconds_for_one_hole_on_16_vCPUs,_with_the_last_two_starting_from_r²SCAN's_orbitals": {"the start in PBEsol": 330, "r²SCAN": 570, "LAK": 630, "HSE06": 3226}, "run_times": ["r²SCAN ground state, with core levels and field gradients, in VASP, 2 runs (174 to 175 atoms): 726 to 844 s each on 16 vCPUs (AMD EPYC).", "single points with a core hole in r²SCAN, then LAK, then HSE06, in VASP, 2 runs (175 atoms): 4,474 to 5,044 s each on 16 vCPUs (AMD EPYC).", "LAK ground state, with core levels and field gradients, in VASP (175 atoms): 996 s on 16 vCPUs (Intel Xeon).", "HSE06 ground state, with core levels and field gradients, in VASP (175 atoms): 3,338 s on 16 vCPUs (Intel Xeon)."]}